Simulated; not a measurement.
{"formula": "Rb4PtO4", "space_group": "I4/m", "property": "relaxed structure and formation energy", "method": {"name": "r²SCAN", "program": "our DFT code", "known_error": "On oxides and halides in our tests, it missed measured formation enthalpies by 0.07 eV per atom and volumes by 1% on average. Its competing phases and elements may have used any of our builds. Put on one zero, their energies agreed within 0.13 meV per atom in nine of ten, but about one magnetic run in fifty ended in another state."}, "notes": ["A learned potential took the relaxation's first steps, and DFT finished it. No distortion of lower symmetry was looked for, except any that an order of spins or orbitals brings, so the crystal may be unstable against one.", "The values with spin–orbit coupling rest on a further run, with no atom moved and the spins started along c. All the others leave it out. In our tests on six compounds, our DFT code and VASP differed by 0.01 eV per atom on average in the coupling's effect on the formation energy.", "The hull is built from a list of measured and predicted phases of these elements, in the same method. Most of those were relaxed by a learned potential and then loosely by DFT, which in a few left the potential's cell as it was.", "In our tests the cohesive energies of 22 transition metals missed by 0.4 eV per atom on average, and a compound carries its elements' errors in proportion.", "The states at the Fermi level are averaged over about 0.1 eV.", "The formation energy is relative to bcc Rb, fcc Pt and O₂ molecules.", "Without a U, r²SCAN can turn an insulating oxide or halide with moments into a metal.", "The magnetic orders were compared without spin–orbit coupling, which is strong on Pt, and can change which is lowest.", "r²SCAN can give a metal moments that are too large, or that the real one lacks, and can choose the wrong order."], "caution": "Some of these results are doubtful; see the notes after them.", "values": {"formation_energy_eV_per_atom": -1.213, "energy_above_hull_meV_per_atom": 9, "cohesive_energy_eV_per_atom": 3.44, "band_gap_eV": 0.0, "states_at_fermi_level_per_eV_per_atom": 0.47, "unenhanced_sommerfeld_coefficient_mJ_per_K2_per_mol_of_atoms": 1.1, "density_g_per_cm3": 5.36, "volume_Å3_per_atom": 20.69, "magnetic_order": "ferromagnetic", "kind_of_order_is_decided_in_this_method": false, "net_moment_μB_per_formula_unit": 2.0, "formation_energy_with_spin_orbit_eV_per_atom": -1.224, "band_gap_with_spin_orbit_eV": 0.0, "states_at_fermi_level_with_spin_orbit_per_eV_per_atom": 0.46, "dimensions_of_bonding": 3, "is_polar": false, "nearest_neighbours_Å": {"Pt–O": 1.95, "Rb–O": 2.71}, "neighbours": {"Rb": "5 O at 2.71 to 3.17 Å", "Pt": "4 O at 1.95 Å [PtO₄ square]", "O": "1 Pt at 1.95 Å and 5 Rb at 2.71 to 3.17 Å"}, "shortest_distances_of_other_pairs_Å": {"Rb–Rb": 3.55, "Rb–Pt": 3.73}, "lowest_mixture_of_other_formulas": [{"formula": "Rb3PtO3", "space_group": "P2_1/c", "share_of_atoms": 0.778, "formation_energy_eV_per_atom": -1.191, "structure_is_by_analogy": true}, {"formula": "Rb2O2", "space_group": "Immm", "share_of_atoms": 0.222, "formation_energy_eV_per_atom": -1.125, "structure_is_from": "the Materials Project"}], "energy_above_that_mixture_meV_per_atom": -37}, "structure": {"cell": {"a": 8.158, "c": 5.597}, "sites": [["Rb", "8h", 0.2066, 0.4079, 0], ["Pt", "2a", 0, 0, 0], ["O", "8h", 0.0724, 0.7726, 0]], "relaxed_in": "r²SCAN", "before_relaxation": {"source": "a calculated one from the Alexandria database", "space_group": "I4/m", "cell": {"a": 8.394, "c": 5.659}, "sites": [["Rb", "8h", 0.2071, 0.397, 0], ["Pt", "2a", 0, 0, 0], ["O", "8h", 0.069, 0.7749, 0]]}}, "notes_on_the_results": {"notes": ["The crystal lies 9 meV per atom above another structure of this formula, one built by analogy with a form of Cs₄IrO₄, in space group C2/m. That structure has a formation energy of −1.222 eV per atom and 21.2 Å³ per atom, and is listed with 9 atoms in its primitive cell. On its own mesh of k-points, that structure's gap is zero in r²SCAN (a full calculation may find another magnetic order, and a gap that differs by about 1 eV).", "The relaxed crystal is itself among the listed phases, one from Alexandria.", "The magnetic order is undecided, since the lowest states are too close to rank with confidence.", "The Pt ions lie on a symmetry axis and, by a rough count from the net moment, may have their d level partly filled. Uniform strains that split it led to no clearly lower state, but no run started from a Jahn–Teller distortion that alternates from ion to ion. So r²SCAN could have missed a gap that needs such a distortion, or an order of the orbitals or charges."]}, "run_times": {"relaxation_and_ground_state": ["The learned potential PET-MAD, first guess at the structure, which DFT may not use (9 atoms): 13 s on 4 vCPUs (AMD EPYC).", "Our DFT code, r²SCAN single point, 7 runs (9 atoms): from 13 s (81 k-points, spin-polarised, light settings) to 22 s (256 k-points, spin-polarised, light settings) on 4 vCPUs (Intel Xeon), summing to 2.0 min.", "Our DFT code, r²SCAN single point, 7 runs (spin-polarised): from 7 s (18 atoms, 90 k-points, light settings) to 41 s (36 atoms, 64 k-points, light settings) on 16 vCPUs, summing to 2.1 min.", "Our DFT code, r²SCAN relaxation (9 atoms, 256 k-points, spin-polarised, 6 steps): 17 s on 16 vCPUs (Intel Xeon).", "Our DFT code, r²SCAN single point with band energies, 2 runs (9 atoms, 648 k-points, spin-polarised): 15 s (bands at 3 k-points) and 31 s (bands at 191 k-points) on 16 vCPUs (Intel Xeon).", "Our DFT code, r²SCAN single point with density of states (9 atoms, 6×6×6 k-mesh, 12×12×12 k-mesh for the density of states, spin-polarised): 13 s on 16 vCPUs (Intel Xeon).", "Our DFT code, r²SCAN+SOC single point with density of states (9 atoms, 6×6×6 k-mesh, 12×12×12 k-mesh for the density of states): 41 s on 16 vCPUs (Intel Xeon).", "Together these used 74 vCPU-minutes."]}}